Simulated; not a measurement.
{"formula": "EuFe4Al8", "space_group": "I4/mmm", "property": "optical response and colour of a metal", "method": {"name": "r²SCAN", "program": "dft", "known_error": "In our tests on 21 metals, its reflectance near 633 nm missed the measured one by 4 percentage points in the median, but by 19 to 28 in copper, TiN and AuAl₂, and in an earlier test by 38 in VN."}, "notes": ["The spectrum is that of independent particles, without local fields or spin–orbit coupling. The free electrons' damping isn't calculated, but taken as 0.1 eV. The transitions between bands are smeared by 0.1 eV, and their lifetimes, which would smooth peaks and dips, are left out.", "A reflectance is a flat surface's at normal incidence, and the colour is that of its mirror reflection in daylight. They and ε are means over polarisations. The film is free-standing and has that mean ε, and the sunlight is AM1.5G. The sphere is far smaller than the wavelength, and a value for a range is a mean over photon energy. The dip is the lowest clear local minimum from 390 to 750 nm, and its place is only rough.", "These are the figures of the magnetic order that is given, and can change much with that order. The plasma energy and colour can be far off if the moments are false. r²SCAN misplaces the f levels of Eu, so the transitions from or to them are unreliable.", "The lowest plasmon is taken as the first energy at which ε₁ rises through zero with an ε₂ under 2, or under 5 if that zero is sharp. The strongest peak of energy loss can lie far higher. Over 8 eV ε₁ often grazes zero, so the plasmon can be many eV wide, and another zero could have counted. Its energy hasn't been tested against measurement.", "The remaining notes are on the crystal's structure and ground state.", "r²SCAN puts Eu's filled 4f levels too high, which narrows the gap of a compound of divalent Eu or closes it, and its volume can be 5% too small. It also binds trivalent Eu too weakly, by about 0.6 eV for each Eu atom beyond its usual error, in our test against measurement.", "r²SCAN can give a metal moments that are too large, or that the real one lacks, and can choose the wrong order."], "structure": {"cell": {"a": 8.8, "c": 5.015}, "sites": [["Eu", "2a", 0, 0, 0], ["Fe", "8f", 0.25, 0.25, 0.25], ["Al", "8i", 0.3421, 0, 0], ["Al", "8j", 0.2747, 0.5, 0]], "relaxed_in": "r²SCAN", "starting_structure": "a calculated one from the Materials Project"}, "values": {"unscreened_plasma_energy_of_free_electrons_eV": 3.71, "least_unscreened_plasma_energy_over_polarisations_eV": 3.02, "polarisation_of_plasmon_and_onset": "across c", "lowest_plasmon_eV": 16.7, "interband_onset_eV": null, "reflectance_percent": {"450 nm": 49, "550 nm": 47, "633 nm": 50, "650 nm": 51}, "permittivity_at_633_nm": {"ε1": 0.71, "ε2": 16}, "dip_in_reflectance": {"wavelength_nm": 510, "reflectance_percent": 45}, "interband_ε2": {"0.5 eV": 68, "0.75 eV": 38, "1 eV": 33, "1.25 eV": 30, "1.5 eV": 20, "2 eV": 16, "3 eV": 16, "5 eV": 12}, "colour_CIELAB": {"L*": 74, "a*": 4, "b*": -2, "C*": 4}, "sunlight_absorbed_by_an_opaque_piece_percent": 43, "daylight_through_a_10_nm_film_percent": 29, "width_of_hyperbolic_range_eV": 0.0, "absorption_of_a_small_sphere_in_water_um2_per_um3": {"400 to 700 nm": 14, "700 to 1350 nm": 5.7}, "mean_interband_ε2_from_800_to_2500_nm": 35}, "ground_state": {"method": "r²SCAN", "program": "dft", "energy_above_hull_meV_per_atom": 0, "magnetic_order": "ferrimagnetic"}, "notes_on_the_results": {"notes": ["The free electrons' plasma energy is 3.71 eV (4.0 across c and 3.0 along c). The plasmon is given for light polarised across c, where the crystal conducts best. That polarisation's ε₁ first rises through zero at 2.07 eV, but with an ε₂ of 15 that is too damped to count as a plasmon. The lowest zero that is sharp, or has little loss, is the plasmon at 16.70 eV.", "For light polarised across c, the ε₂ of the transitions between bands is already over 1 at 0.3 eV, the lowest energy that is looked at, so no onset is given. A clear window, in which it stays under 1 just above the plasmon, is looked for only where the plasmon lies under 5 eV.", "At 633 nm, by axis, ε is −1.5 + 15i across c and 5.1 + 19i along c. Depending on the polarisation, it reflects 51% across c and 49% along c, a contrast of 2 points.", "The absorption of a small sphere of it in water has no strong, clear peak between 0.5 and 5 eV, but rises to 46 μm² per μm³ by 5 eV. The sphere's plasmon needs ε₁ near −3.5 and a small ε₂.", "From 0.66 eV to 2.06 eV, ε₁ is negative for one polarisation and positive for another, and that is the widest of several such stretches. But to count as hyperbolic it has to be larger in size than ε₂ in both, and no such range is 0.05 eV wide. Within that stretch it comes nearest at 1.68 eV, where ε is −4.9 + 17i across c and 5.5 + 19i along c."]}, "run_times": {"this_property": ["r²SCAN single point with independent-particle optics (13 atoms, 500 k-points, 92 empty bands, spin-polarised): 9.7 min on 16 vCPUs (AMD EPYC)."]}}